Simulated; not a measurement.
{"formula": "Fe2CoSn3", "space_group": "Cmmm", "property": "plasma frequency and Fermi velocity", "method": {"name": "r²SCAN", "program": "The DFT code and BoltzTraP2 26.3.1", "known_error": "In our tests on 28 metals, its plasma frequencies missed the measured ones by 13% in the median and were mostly too high, most of all in the magnets Fe and FeSn, at 1.7 and 2.6 times the measured."}, "notes": ["BoltzTraP2 interpolated the bands from 806 irreducible k-points. The sums over the Fermi surface are at 300 K, without spin–orbit coupling. The plasma frequency is Drude's, unscreened. All electrons are taken to have one mean free path λ, which isn't calculated. Correlations that make electrons heavier are left out.", "These are the figures of the magnetic order that is given, and can change much with that order.", "The remaining notes are on the crystal's structure and ground state.", "r²SCAN puts the magnetic metals Cr, Fe and Co too low in energy beside many of their compounds, so one that has been made can seem unstable, most of all where that element is among its competing phases. r²SCAN puts grey tin, the reference for Sn, about 0.1 eV per atom too far below white tin, the metal (against the real difference in Mehl et al., arXiv:2010.07168). So a metal's formation energy can be about 0.1 eV too high for each Sn atom, as our fit to measured intermetallics also finds, with a wide scatter. That changes its energy above the hull only where elemental Sn is a competing phase.", "r²SCAN can give a metal moments that are too large, or that the real one lacks, and can choose the wrong order."], "structure": {"cell": {"a": 5.29, "b": 9.184, "c": 4.507}, "sites": [["Fe", "4e", 0.25, 0.25, 0], ["Co", "2a", 0, 0, 0], ["Sn", "2b", 0.5, 0, 0], ["Sn", "4j", 0, 0.1674, 0.5]], "relaxed_in": "r²SCAN", "starting_structure": "a calculated one from the Open Quantum Materials Database"}, "values": {"plasma_frequency_eV": 5.18, "rms_fermi_velocity_1e5_m_per_s": 5.82, "resistivity_times_mean_free_path_1e-16_ohm_m2": 12.3, "lowest_plasma_frequency_eV": 4.74, "highest_plasma_frequency_eV": 5.65, "resistivity_times_mean_free_path_along_best_axis_1e-16_ohm_m2": 10.7, "resistivity_times_mean_free_path_along_worst_axis_1e-16_ohm_m2": 14.9, "spin_polarisation_of_current_percent": 49}, "ground_state": {"method": "r²SCAN", "program": "dft", "energy_above_hull_meV_per_atom": 167, "magnetic_order": "ferromagnetic"}, "notes_on_the_results": {"notes": ["The plasma frequency is 5.65 eV along c, 5.10 along a and 4.74 along b, with a root mean square of 5.18.", "The resistivity times λ is 10.7 × 10⁻¹⁶ Ω m² along c, 12.1 along a and 14.9 along b, with a harmonic mean of 12.3.", "The mean plasma frequency is 4.47 eV for the majority spin and 2.62 eV for the minority spin, which add in squares. In these sums the two spins have 0.20 and 0.35 states per eV and atom, with root-mean-square velocities of 8.36 and 3.68 × 10⁵ m/s. With one relaxation time, the current's spin polarisation is 49%, in favour of the majority spin."]}, "run_times": {"this_property": ["r²SCAN single point with band energies, 5 runs (6 atoms, 768 k-points, spin-polarised): from 15 s (bands at 125 k-points) to 27 s (bands at 806 k-points) on 16 vCPUs (AMD EPYC), summing to 1.7 min.", "BoltzTraP2, band interpolation and Boltzmann transport, 3 runs (6 atoms): from 19 s (13 bands, 806 irreducible k-points) to 22 s (12 bands, 315 irreducible k-points) on 4 vCPUs (AMD EPYC), summing to 63 s.", "Together these used 31 vCPU-minutes."]}}